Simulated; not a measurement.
{"formula": "Y2AlGe2", "space_group": "Immm", "property": "plasma frequency and Fermi velocity", "method": {"name": "r²SCAN", "program": "The DFT code and BoltzTraP2 26.3.1", "known_error": "In our tests on 28 metals, its plasma frequencies missed the measured ones by 13% in the median and were mostly too high, most of all in the magnets Fe and FeSn, at 1.7 and 2.6 times the measured."}, "notes": ["BoltzTraP2 interpolated the bands from 331 irreducible k-points. The sums over the Fermi surface are at 300 K, without spin–orbit coupling. The plasma frequency is Drude's, unscreened. All electrons are taken to have one mean free path λ, which isn't calculated. Correlations that make electrons heavier are left out."], "structure": {"cell": {"a": 4.092, "b": 5.986, "c": 8.717}, "sites": [["Y", "4i", 0, 0, 0.2882], ["Al", "2b", 0, 0.5, 0.5], ["Ge", "4g", 0, 0.2832, 0]], "relaxed_in": "r²SCAN", "starting_structure": "a calculated one from the Alexandria database"}, "values": {"plasma_frequency_eV": 4.22, "rms_fermi_velocity_1e5_m_per_s": 5.43, "resistivity_times_mean_free_path_1e-16_ohm_m2": 16.3, "lowest_plasma_frequency_eV": 3.23, "highest_plasma_frequency_eV": 5.35, "resistivity_times_mean_free_path_along_best_axis_1e-16_ohm_m2": 11.2, "resistivity_times_mean_free_path_along_worst_axis_1e-16_ohm_m2": 23.9}, "ground_state": {"method": "r²SCAN", "program": "dft", "energy_above_hull_meV_per_atom": 5, "magnetic_order": "none"}, "notes_on_the_results": {"notes": ["The plasma frequency is 5.35 eV along b, 3.79 along a and 3.23 along c, with a root mean square of 4.22. On their own k-mesh, these sums have 0.49 states per eV and atom at the Fermi level.", "The resistivity times λ is 11.2 × 10⁻¹⁶ Ω m² along b, 19.1 along a and 23.9 along c, with a harmonic mean of 16.3."]}, "run_times": {"this_property": ["r²SCAN single point with band energies, 3 runs (5 atoms, 576 k-points): from 11 s (bands at 136 k-points) to 19 s (bands at 320 k-points) on 4 vCPUs (AMD EPYC), summing to 45 s.", "BoltzTraP2, band interpolation and Boltzmann transport, 2 runs (5 atoms): 11 s (3 bands, 136 irreducible k-points) and 12 s (4 bands, 331 irreducible k-points) on 4 vCPUs (AMD EPYC).", "Together these used 4.5 vCPU-minutes."]}}